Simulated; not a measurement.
{"formula": "CaLa2S2F4", "space_group": "I4/mmm", "property": "Seebeck coefficient against doping and temperature", "of": {"carriers": "electrons"}, "method": {"name": "Boltzmann equation at a constant relaxation time, on HSE06's bands with spin–orbit coupling, as our own script fitted them to its levels and r²SCAN's", "program": "The DFT code and BoltzTraP2 26.3.1", "known_error": "In our only tests with gaps over 1 eV in r²SCAN, on three oxides and TiCoSb, whose gaps reach 2.2 eV, it fell short of all 14 measured coefficients, typically by a third. Our checks add no k-points between the lines that a note describes, so a value can occasionally be off by several times what they show, above all where many bands cross near an edge, as in a supercell."}, "notes": ["Each mass is that of one parabolic band with as many electrons and the same conductivity or Seebeck coefficient.", "The values without an axis are for grains of all orientations side by side.", "While one sign of carrier conducts, the coefficient depends on how the relaxation time changes with energy, and not on its length. The second set of values has scattering in proportion to the density of states, which in doped crystals missed measurements by more, nearly always falling short, and sometimes had the wrong sign.", "The highest power factor is sought among the dopings of 10¹⁷ to 10²¹ per cm³ that give the coefficient the carriers' own sign, and leave the Fermi level within 0.5 eV of the gap.", "Doping only moves the Fermi level in the static crystal's bands, which is crude at 10²¹ per cm³. Phonon drag and polarons are left out, and whether the crystal can be so doped or so heated isn't calculated.", "The remaining notes are on the crystal's structure and ground state.", "The gap in r²SCAN is typically 20 to 30% too narrow, by our tests."], "caution": "Some of these results are doubtful; see the notes after them.", "structure": {"cell": {"a": 3.995, "c": 19.458}, "sites": [["Ca", "2a", 0, 0, 0], ["La", "4e", 0, 0, 0.3482], ["S", "4e", 0, 0, 0.1956], ["F", "8g", 0, 0.5, 0.0675]], "relaxed_in": "r²SCAN", "starting_structure": "a calculated one, made by putting other elements into a structure from the Materials Project or the Crystallography Open Database and relaxing it with the learned potential PET-OMat"}, "values": {"net_doping_per_cm3": [1e+18, 1e+19, 1e+20, 1e+21], "seebeck_coefficient_microvolt_per_K": {"300 K": [-428, -237, -86, null], "600 K": [-520, -324, -142, null], "900 K": [-567, -370, -179, null]}, "seebeck_coefficient_with_scattering_by_density_of_states_microvolt_per_K": {"300 K": [-375, -186, -63, null], "600 K": [-474, -281, -119, null], "900 K": [-533, -337, -158, null]}, "seebeck_coefficient_by_axis_microvolt_per_K": {"a": {"300 K": [-431, -240, -89, null], "600 K": [-524, -327, -144, null], "900 K": [-570, -373, -181, null]}, "c": {"300 K": [-402, -208, -36, null], "600 K": [-466, -268, -76, null], "900 K": [-500, -302, -106, null]}}, "conductivity_over_relaxation_time_1e18_per_ohm_m_s": {"300 K": [0.059, 0.58, 5.5, null], "600 K": [0.056, 0.56, 5.4, null], "900 K": [0.054, 0.54, 5.2, null]}, "conductivity_over_relaxation_time_by_axis_1e18_per_ohm_m_s": {"a": {"300 K": [0.081, 0.81, 7.8, null], "600 K": [0.079, 0.79, 7.7, null], "900 K": [0.077, 0.77, 7.6, null]}, "c": {"300 K": [0.014, 0.13, 0.77, null], "600 K": [0.0094, 0.09, 0.61, null], "900 K": [0.0068, 0.066, 0.48, null]}}, "fermi_level_above_the_conduction_band_bottom_eV": {"300 K": [-0.06, 0.0, 0.12, null], "600 K": [-0.18, -0.06, 0.1, null], "900 K": [-0.32, -0.14, 0.07, null]}, "conductivity_mass_in_electron_masses": {"300 K": [0.48, 0.48, 0.51, null], "600 K": [0.5, 0.51, 0.53, null], "900 K": [0.52, 0.53, 0.54, null]}, "seebeck_mass_in_electron_masses": {"300 K": [0.6, 0.61, 0.65, null], "600 K": [0.62, 0.62, 0.61, null], "900 K": [0.59, 0.59, 0.57, null]}, "highest_power_factor_over_relaxation_time_1e10_W_per_m_K2_s": {"300 K": 4.4, "600 K": 11, "900 K": 17}, "doping_at_that_power_factor_per_cm3": {"300 K": 5e+19, "600 K": 9e+19, "900 K": 1e+20}, "seebeck_coefficient_at_that_power_factor_microvolt_per_K": {"300 K": -120, "600 K": -150, "900 K": -161}, "gap_of_these_bands_eV": 2.59}, "ground_state": {"method": "r²SCAN", "program": "dft", "energy_above_hull_meV_per_atom": 5, "magnetic_order": "none"}, "notes_on_the_results": {"notes": ["The bands are r²SCAN's, corrected by a fit to HSE06's own levels at 42 k-points. Near the edges the fit misses a point that is left out of it by about 2 meV, on average.", "The bands have a gap of 2.59 eV, against a gap of 2.10 eV in r²SCAN with spin–orbit coupling. HSE06 places f bands only roughly, so these results would be unreliable if the narrow f bands of La lay near a band edge, which this calculation doesn't tell.", "Within 0.3 eV of their bottom, the conduction bands have minima at the zone-boundary point k = (0, 0, 1) (one valley). Here k is in the reciprocal axes of the conventional cell. Valleys with a barrier of under 15 meV between them count as one. Where two bands cross, the interpolation can make the crossing look like a valley.", "The sums count the calculated bands' states within 1.2 eV of the band edges, with BoltzTraP2's limit on the Fermi function's argument (fd._FD_XMAX) set to 60. For the second set, our script finds the mean squared velocity at each energy in bins of 0.005 meV, on up to eight randomly shifted k-meshes.", "BoltzTraP2 interpolated the bands from 428 k-points that symmetry leaves distinct, and misses further points near the edges by about 3 meV. The crystal's lattice planes lie up to 9.7 Å apart, so each k-point near a band edge was put on a line of 16 across the zone, at right angles to those planes. As a check, the sums were repeated with lines of half as many, and with a Fourier series that is smoother from one line to the next, each time with other random shifts. That changes the given tables of Seebeck coefficients and conductivities by 1% or less, with a coefficient's size taken as at least 86 μV/K and at most 500.", "A null Seebeck coefficient at one doping is where the Fermi level would lie over 0.5 eV beyond the gap, which wasn't calculated."]}, "run_times": {"this_property": ["r²SCAN+SOC single point with band energies, 3 runs (9 atoms, 64 k-points): from 8 s (bands at 35 k-points) to 10 s (bands at 73 k-points) on 16 vCPUs (AMD EPYC), summing to 26 s.", "r²SCAN+SOC single point with band energies, 2 runs (9 atoms, 64 k-points, bands at 10 k-points): 19 to 37 s each on 4 vCPUs (Intel Xeon).", "Gaussian-process model of a hybrid's correction to the bands, 3 runs: 1 to 2 s each on 4 vCPUs (AMD EPYC), summing to 4 s.", "HSE06+SOC single point with band energies, 2 runs (9 atoms, 49 k-points, light settings): 59 s (bands at 14 k-points) and 91 s (bands at 18 k-points) on 16 vCPUs (AMD EPYC).", "r²SCAN+SOC single point with band energies, 2 runs (9 atoms, 64 k-points): 35 s (bands at 151 k-points) and 38 s (bands at 152 k-points) on 16 vCPUs (Intel Xeon).", "BoltzTraP2, band interpolation and Boltzmann transport, 3 runs (9 atoms, 5 bands): from 8 s (234 irreducible k-points) to 10 s (428 irreducible k-points) on 4 vCPUs (AMD EPYC), summing to 27 s.", "BoltzTraP2, band interpolation and search for valleys (9 atoms, 5 bands, 131 irreducible k-points): 2 s on 4 vCPUs (AMD EPYC).", "Together these used 72 vCPU-minutes."]}}